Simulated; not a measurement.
{"formula": "RbY(SeO4)2", "space_group": "P-3m1", "property": "spin–orbit splittings at the band edges", "method": {"name": "r²SCAN with spin–orbit coupling", "program": "dft", "known_error": "In our tests on 11 semiconductors with no atom heavier than tellurium, r²SCAN's split-off energies were typically 5% under the measured ones (in Carrier and Wei, arXiv:cond-mat/0403409), while its gaps are usually too narrow, and its spin splittings have had only one test against measurement (Sakano et al., arXiv:1205.3005)."}, "notes": ["The bands, and so the gap, were made self-consistent with spin–orbit coupling, with no atom moved.", "The crystal has an inversion, which with time reversal keeps every level twofold, so no band's spins are split.", "The remaining notes are on the crystal's structure and ground state.", "The gap in r²SCAN is typically 20 to 30% too narrow, by our tests."], "caution": "The crystal's structure or ground state is in some doubt; see the notes after the results.", "values": {"r²SCAN_gap_without_the_coupling_eV": 4.8, "r²SCAN_gap_with_the_coupling_eV": 4.8, "valence_top_at": "K", "conduction_bottom_at": "Γ", "valence_spin_splitting_meV": 0, "valence_spin_splitting_coefficient_α_eV_Å": 0, "conduction_spin_splitting_meV": 0, "conduction_spin_splitting_coefficient_α_eV_Å": 0}, "structure": {"cell": {"a": 5.67, "c": 8.031}, "sites": [["Rb", "1a", 0, 0, 0], ["Y", "1b", 0, 0, 0.5], ["Se", "2d", "1/3", "2/3", 0.2532], ["O", "2d", "1/3", "2/3", 0.0527], ["O", "6i", 0.1766, 0.8234, 0.3265]], "relaxed_in": "r²SCAN", "starting_structure": "a calculated one, made by putting other elements into a structure from the Materials Project or the Crystallography Open Database and relaxing it with the learned potential PET-OMat"}, "ground_state": {"method": "r²SCAN", "program": "dft", "energy_above_hull_meV_per_atom": 22, "magnetic_order": "none"}, "notes_on_the_results": {"notes": ["Without the coupling, the valence edge at K has three levels within 219 meV. With it, the second pair of levels there lies 213 meV lower than the first, and the third 225 meV lower. The closest fit to one threefold level has a split-off energy of 17 meV. That doesn't count as a value, since unrelated levels can fit so small an energy by chance.", "Without the coupling, the conduction edge isn't a threefold level that lies clear of the other bands, so it gets no split-off energy.", "The remaining notes are on the crystal's structure and ground state.", "The crystal lies 22 meV per atom above another structure of this formula, one built by analogy with a form of RbLuS₂O₈, in space group P2/c."]}, "run_times": {"this_property": ["r²SCAN+SOC single point with band energies (12 atoms, 48 k-points, with a search for the band edges over many further k-points): 9 s on 16 vCPUs (Intel Xeon)."]}}